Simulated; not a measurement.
{"formula": "Na4U3TiN8", "space_group": "C2", "property": "magnetic ground state among collinear orders", "method": {"name": "r²SCAN", "program": "dft", "known_error": "On compounds of Ce, Yb and the actinides in our tests, it told rightly whether a magnet has a net moment or is an antiferromagnet in 29 of 41, and gave moments to 30 of 43 that have no magnetic order. Its competing phases and elements may have used any of our builds. Put on one zero, their energies agreed within 0.13 meV per atom in nine of ten, but about one magnetic run in fifty ended in another state."}, "notes": ["The moments are spins alone, and a site's is that within a sphere whose radius is about 0.4 of its atom's shortest bond.", "A label such as U2 counts that element's sites, in the structure's order.", "The values with spin–orbit coupling rest on a further run, with no atom moved and the spins started along c. All the others leave it out. A small change in an actinide's spin doesn't show that the coupling matters little.", "A partly filled 5f shell has several states in r²SCAN, and a calculation can end in one that is up to 0.1 eV per atom above the lowest, with another gap and another ranking of the magnetic orders. An order of the 5f electrons can distort a crystal far more here than it really does: in our tests it strained a cubic one by 3.5%. In our tests against measurement, r²SCAN bound U₂N₃ too strongly, by 0.12 to 0.15 eV per atom, though it had UN's formation energy right.", "The moments on uranium are the spins alone, without the orbital moment, which opposes the spin and is usually as large or larger. The real moments on uranium, and their order, may be quite different, or they may vanish.", "The fillings of the 5f orbitals in these states weren't compared, so some of the difference between them may not be a coupling of the spins.", "r²SCAN puts the filled 5f levels of uranium too high and the empty ones too low, so the real gap may be much wider than r²SCAN's.", "The ground state's two gaps alone don't show whether spin–orbit coupling has inverted the bands.", "With spin–orbit coupling a gap in r²SCAN is usually too narrow, unless the bands are inverted, so it needn't be nearer the real one than the gap without."], "caution": "Some of these results are doubtful; see the notes after them.", "structure": {"cell": {"a": 11.772, "b": 6.797, "c": 6.86, "beta": 125.05}, "sites": [["Na", "2a", 0, 0, 0], ["Na", "2a", 0, 0.498, 0], ["Na", "4c", 0.247, 0.2543, 0.9964], ["U", "2b", 0, 0.0052, 0.5], ["U", "4c", 0.2481, 0.2522, 0.4969], ["Ti", "2b", 0, 0.5231, 0.5], ["N", "4c", 0.0159, 0.7439, 0.318], ["N", "4c", 0.0203, 0.24, 0.3097], ["N", "4c", 0.2211, 0.5034, 0.6805], ["N", "4c", 0.2266, 0.0044, 0.6907]], "relaxed_in": "r²SCAN", "starting_structure": "a calculated one from the Alexandria database"}, "values": {"magnetic_order": "antiferromagnetic", "kind_of_order_is_decided_in_this_method": false, "net_moment_μB_per_formula_unit": 0.0, "site_moments_μB": {"U2": [0.84, -0.84]}, "with_spin_orbit": {"sizes_of_spin_moments_μB": {"U": {"from": 0.01, "to": 0.73}}}, "without_it_on_the_same_k_points": {"sizes_of_spin_moments_μB": {"U": {"from": 0.01, "to": 0.84}}}, "list_of_orders": [{"order": "parallel spins", "energy_meV_per_magnetic_atom": 0}, {"order": "spins opposed in none of the U–U pairs at 3.39 Å and all at 5.95 Å", "energy_meV_per_magnetic_atom": 0.6}, {"order": "spins opposed in 2/3 of the U–U pairs at 3.39 Å and 2/3 at 5.95 Å", "energy_meV_per_magnetic_atom": 3.7}, {"order": "spins opposed in 2/3 of the U–U pairs at 3.39 Å and 1/3 at 5.95 Å", "energy_meV_per_magnetic_atom": 5.0}]}, "ground_state": {"method": "r²SCAN", "program": "dft", "energy_above_hull_meV_per_atom": 32}, "notes_on_the_results": {"notes": ["As its structure relaxed, its spins took another pattern, or gathered on other atoms, than in any order that was first compared. In most such crystals with a gap, another of our runs found a state with parallel spins that lay nearly as low, or lower. So its lead over parallel spins may not measure their coupling, and the kind of order isn't decided.", "By their coarse meshes of k-points, the list's energies can be several meV off.", "The crystal's relaxation began in space group R-3m with 16 atoms in the primitive cell, and didn't keep that symmetry.", "Spins are opposed in all of the U2–U2 pairs at 3.40 Å.", "This is the lowest state found from eight collinear starts. The list's distances and energies, per magnetic atom, are from rougher runs with fewer k-points, on the structure relaxed from parallel spins. The order that ends lowest has all at 3.39 Å and all at 5.95 Å opposed. With the two compared states relaxed and with the full k-points, this state lies 35 meV per magnetic atom below parallel spins. The list leaves out further states, from +5.5 up. In the list, the states at 0 and +0.6 are metals. The atoms that count as magnetic here are 2/3 of the U.", "This order ends lower than any in the list, after a relaxation that shifts atoms by up to 0.15 Å."]}}